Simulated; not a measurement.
{"property": "XPS core-level shifts at a defect", "host": "Hf₀.₅Zr₀.₅O₂ in hafnia's polar orthorhombic form, with Hf and Zr in alternate (001) planes", "formula": "HfZrO4", "space_group": "Pc", "defect": "La on a site of Hf next to Mg on a site of Hf", "symbol": "La_Hf–Mg_Hf(-1)", "charge": -1, "series": ["Core-level shifts of Mg in Hf₀.₅Zr₀.₅O₂ in hafnia's polar orthorhombic form, with Hf and Zr in alternate (001) planes", "Core-level shifts of the host's atoms around a guest on a site of Hf next to Mg on a site of Hf in Hf₀.₅Zr₀.₅O₂ in hafnia's polar orthorhombic form, with Hf and Zr in alternate (001) planes"], "method": "Every value is calculated by DFT, and not measured, in the plane-wave PAW program VASP 6.6.1. The cell has 144 sites, on a lattice from r²SCAN in our DFT code, with one mean-value k-point, a cutoff of 410 eV and the PAW files Hf_sv_GW, La, Mg_GW, O and Zr_sv. The start is the lowest state of this charge in an earlier search of many sites, shapes and spins, in r²SCAN and HSE06. Its relaxation is in the meta-GGA r²SCAN, as a closed shell. That state's bonds, charges and core levels are used to choose at most three atoms, within 5.5 Å of the defect. On that structure, r²SCAN, the screened hybrid HSE06 and the GGA PBEsol give each one's binding energy as the difference of two total energies (ΔSCF), without and with a whole core hole. Its electron leaves the cell, the valence electrons relax, and the atoms and the other core electrons are held. The hole has no spin, and there is no spin–orbit coupling. Such an energy holds a constant of the PAW file, so only its shift is given, from a reference in the same supercell. Our own code aligns each cell with the perfect one by its far atoms' core levels, and takes out the potential of a charged defect's images, as Kumagai and Oba's point charges (Phys. Rev. B 89, 195205) in the crystal's calculated static permittivity. Bader charges are from critic2, with the smooth valence density summed in the whole density's basins, so they can differ from all-electron ones. The warm-ups start from neutral atoms' density, which in a charged cell draws a harmless warning from VASP's mixer (BRMIX).", "definitions": "A positive shift is to a higher binding energy. It's that between two peaks of one sample, with one Fermi level, in the limit of few defects. A defect that moves the Fermi level also moves all the peaks together, which isn't counted. A charged defect's own potential is counted, with no screening by free carriers or by a nearby defect of the other sign. The initial-state part is from the Kohn–Sham core level in the ground state, and the screening part is the rest, which is negative where the electrons screen the hole better than at the reference. The final state is the one that an SCF with a closed shell reached, and there are no satellites, widths or intensities. Few atoms lie beside a dilute defect, so a shift doesn't show that its peak could be seen. A small v is a vacancy.", "lab_check": "This method missed its lab check, whose mark was a mean miss of 25%. On 36 shifts of a host's atom with one or two known bonds changed, r²SCAN's mean miss was 0.63 eV, or 56% of the measured shifts' mean size (59% in HSE06 and 52% in PBEsol). Of the 34 that were measured at 0.3 eV or more, it gave 33 the right sign and 1 almost no shift, but it gave the smaller shift of Si–H in silicon the wrong sign. All are lines of O, C, Si, Ge or As, so no metal's line was checked, and none was measured at a lone defect in a bulk crystal. They are of the same bond at a surface, at an interface or in a film, where its strain, screening and charge differ. Our shift was too large in 13 of the 14 where our defect was charged (mostly O–H), and too small in 15 of the 22 where it was neutral. On 6 shifts between two forms of a guest, mostly in heavily doped or implanted samples, r²SCAN's mean miss was 2.55 eV (89%), with every sign right. Most of that miss is from two shifts in SiO₂ between forms of opposite charge, which it made about 2.5 times too large.", "known_error": "In our tests in r²SCAN, a cell about twice as large moved 35 shifts at 16 charged defects by a mean 0.02 eV (1.5% of their mean size) and at most 0.08, and 12 shifts at 6 neutral ones by a mean 0.04 eV (6%) and at most 0.15, at a deep defect in silicon. A cutoff of 600 eV with harder PAW files for the light elements moved 20 shifts by a mean 0.01 eV (0.7%). Like atoms' core levels in the perfect cells differ by up to 0.04 eV, and mostly by under 0.01, so a shift of under 0.1 eV means little. Searching 61 defects again, with three times the random moves, found a lower state at 7 of their 183 stable charges (4%).", "notes": ["La's own line isn't given, as charge that falls into its 4f shell splits that line.", "In our test on one pair of gas molecules, the frozen core of this PAW file for Mg made the Mg 2p shift 13% larger than all-electron ΔSCF's in PySCF."], "lines": [{"line": "Mg 2p", "atom": "Mg1", "which": "the defect's own Mg", "neighbours_in_r²SCAN": "7 O at 1.99 to 2.40 Å", "Bader_charge_in_r²SCAN_e": 1.7, "against": "the line of Mg_Hf(-2) in the same crystal", "shift_eV": {"r²SCAN": 0.12, "HSE06": 0.15, "PBEsol": 0.1}, "agreement_between_methods": "The three methods don't settle the sign, as at least one is within 0.1 eV of zero. They span 0.05 eV, or 41% of their mean size.", "parts_in_r²SCAN_eV": {"initial_state": 0.17, "screening": -0.05}, "alignment_and_images_included_in_r²SCAN_eV": 0.24, "reference_sites_in_r²SCAN": [{"neighbours": "7 O at 2.06 to 2.52 Å", "Bader_charge_e": 1.71}]}, {"line": "O 1s", "atom": "O4", "which": "the O whose bonds the defect changes most, or one of several such, which is on or near a site of its own, 2.0 Å from the nearest part of the defect", "neighbours_in_r²SCAN": "1 O at 1.51 Å, 1 Mg at 2.00 Å, 1 Zr at 2.23 Å and 1 La at 2.94 Å", "Bader_charge_in_r²SCAN_e": -0.76, "against": "the line of O on the same kind of site in the perfect crystal", "note": "With the hole the lowest empty level lies only 0.18 eV in PBEsol above the highest filled one, at this k-point, and the far atoms feel only part of the charge that they do of a hole in the perfect crystal (74% in PBEsol). So some charge may have fallen towards that hole, or another final state may lie close by, and this shift is less sure.", "shift_eV": {"r²SCAN": 2.23, "HSE06": 2.4, "PBEsol": 2.06}, "shift_from_the_mean_line_of_all_its_sites_eV": {"r²SCAN": 2.01, "HSE06": 2.16, "PBEsol": 1.83}, "agreement_between_methods": "The three methods agree on the sign. They span 0.34 eV, or 15% of their mean size.", "parts_in_r²SCAN_eV": {"initial_state": 2.11, "screening": 0.12}, "alignment_and_images_included_in_r²SCAN_eV": -0.14, "reference_sites_in_r²SCAN": [{"share": 0.25, "neighbours": "2 Hf at 2.12 to 2.24 Å and 2 Zr at 2.15 to 2.26 Å", "Bader_charge_e": -1.34, "shift_from_the_mean_eV": 0.21}, {"share": 0.25, "neighbours": "2 Hf at 2.13 to 2.25 Å and 2 Zr at 2.13 to 2.26 Å", "Bader_charge_e": -1.34, "shift_from_the_mean_eV": 0.23}, {"is_this_atom's": true, "share": 0.25, "neighbours": "2 Hf at 2.04 to 2.13 Å and 1 Zr at 2.17 Å", "Bader_charge_e": -1.32, "shift_from_the_mean_eV": -0.22}, {"share": 0.25, "neighbours": "2 Zr at 2.04 to 2.16 Å and 1 Hf at 2.13 Å", "Bader_charge_e": -1.32, "shift_from_the_mean_eV": -0.22}]}, {"line": "O 1s", "atom": "O9", "which": "of the O at and around the defect, the one with the largest initial-state shift, which is on or near a site of its own, 2.2 Å from the nearest part of the defect", "neighbours_in_r²SCAN": "1 O at 1.51 Å, 1 Hf at 2.18 Å, 1 Mg at 2.23 Å and 1 Zr at 2.38 Å", "Bader_charge_in_r²SCAN_e": -0.78, "against": "the line of O on the same kind of site in the perfect crystal", "note": "With the hole the lowest empty level lies only 0.20 eV in PBEsol above the highest filled one, at this k-point. So some charge may have fallen towards that hole, or another final state may lie close by, and this shift is less sure.", "shift_eV": {"r²SCAN": 2.5, "HSE06": 2.63, "PBEsol": 2.35}, "shift_from_the_mean_line_of_all_its_sites_eV": {"r²SCAN": 2.28, "HSE06": 2.39, "PBEsol": 2.13}, "agreement_between_methods": "The three methods agree on the sign. They span 0.28 eV, or 11% of their mean size.", "parts_in_r²SCAN_eV": {"initial_state": 2.42, "screening": 0.08}, "alignment_and_images_included_in_r²SCAN_eV": -0.14, "reference_sites_in_r²SCAN": [{"share": 0.25, "neighbours": "2 Hf at 2.12 to 2.24 Å and 2 Zr at 2.15 to 2.26 Å", "Bader_charge_e": -1.34, "shift_from_the_mean_eV": 0.21}, {"share": 0.25, "neighbours": "2 Hf at 2.13 to 2.25 Å and 2 Zr at 2.13 to 2.26 Å", "Bader_charge_e": -1.34, "shift_from_the_mean_eV": 0.23}, {"is_this_atom's": true, "share": 0.25, "neighbours": "2 Hf at 2.04 to 2.13 Å and 1 Zr at 2.17 Å", "Bader_charge_e": -1.32, "shift_from_the_mean_eV": -0.22}, {"share": 0.25, "neighbours": "2 Zr at 2.04 to 2.16 Å and 1 Hf at 2.13 Å", "Bader_charge_e": -1.32, "shift_from_the_mean_eV": -0.22}]}], "structure_in_r²SCAN": {"shape": "One Mg lies 0.31 Å from a 7-fold site of Hf, with 7 O at 1.99 to 2.40 Å. One La lies on a 7-fold site of Hf, with 8 O at 2.20 to 3.05 Å. Those two atoms are 3.91 Å apart. Of the host's other atoms, these have drawn together: O–O from 2.72 to 1.51 Å.", "largest_force_eV_per_Å": 0.04, "triplet_above_the_closed_shell_at_this_structure_and_k_point_eV": 3.26, "nearest_and_most_shifted_atoms": {"columns": "atom, x, y and z (Å from the defect's middle), Bader charge (e), and initial-state shift (eV; Mg 2p, O 1s and Zr 3d) from its own site in the perfect crystal, or for one of the defect's own atoms from its reference", "rows": ["Mg1 1.347 1.416 0.076 +1.70 +0.17", "La2 -1.347 -1.416 -0.076 +2.13 –", "O3 -0.133 2.183 1.170 -1.38 -0.49", "O4 1.248 -0.315 -0.919 -0.76 +2.11", "O5 2.571 2.599 1.194 -1.37 -0.41", "O6 2.428 2.530 -1.388 -1.38 -0.45", "O7 1.855 0.192 1.829 -1.33 -0.59", "O8 -2.251 0.403 -0.921 -1.32 -0.39", "O9 2.730 -0.047 -0.884 -0.78 +2.42", "O10 -2.788 -2.624 1.234 -1.33 -0.26", "O11 -0.736 -0.505 2.003 -1.31 -0.36", "O12 -0.103 -2.918 -1.438 -1.36 -0.26", "O13 -0.337 2.233 -1.421 -1.34 -0.55", "O14 0.002 -2.960 1.244 -1.34 -0.41", "O15 -3.004 -2.623 -1.423 -1.33 -0.26", "O16 -3.362 0.122 1.612 -1.34 -0.04", "Zr17 1.018 -1.494 2.500 +2.64 -0.44", "Zr18 -1.655 1.233 -2.695 +2.64 -0.43"]}, "references": {"Mg_Hf(-2)": "One Mg lies on a 7-fold site of Hf, with 7 O at 2.06 to 2.52 Å."}, "primitive_cell_Å": ["0.0000 5.0511 0.0000", "-0.0077 0.0000 5.0781", "5.2654 0.0000 -0.0080"], "supercell_matrix": [[-2, 1, -1], [1, -2, -1], [-1, -2, 1]], "nearest_image_Å": 12.5}, "run_times": ["r²SCAN relaxation in VASP, with core levels and a triplet's single point, 2 runs (144 atoms): 909 to 1,555 s each on 16 vCPUs (AMD EPYC).", "r²SCAN relaxation of the perfect cell in VASP, with core levels (144 atoms): 748 s on 16 vCPUs (AMD EPYC).", "r²SCAN single point in VASP, and its Bader charges in critic2, 3 runs (144 atoms): 217 to 243 s each on 16 vCPUs (AMD EPYC).", "r²SCAN single points without a core hole and with each, in VASP, from a semilocal warm-up, 3 runs (144 atoms): 659 to 1,663 s each on 16 vCPUs (AMD EPYC).", "HSE06 single point without a core hole, in VASP, from a semilocal warm-up, 3 runs (144 atoms): 1,276 to 1,575 s each on 16 vCPUs (AMD EPYC).", "HSE06 single point with a core hole, in VASP, from a semilocal warm-up, 8 runs (144 atoms): 953 to 2,092 s each on 16 vCPUs (AMD EPYC, Intel Xeon).", "PBEsol single points without a core hole and with each, in VASP, from a semilocal warm-up, 3 runs (144 atoms): 225 to 466 s each on 16 vCPUs (AMD EPYC, Intel Xeon).", "PBEsol single point without a core hole, in VASP, from a semilocal warm-up (144 atoms): 122 s on 16 vCPUs (AMD EPYC)."]}